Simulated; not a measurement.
{"formula": "Ca2Mg5Si8O22F2", "space_group": "C2/m", "property": "electronic permittivity and Born charges", "method": {"name": "HSE06 perturbation theory, with the ions held, on the structure from r²SCAN", "program": "dft", "known_error": "In our tests of HSE06 on 19 crystals without moments, the electronic permittivity was typically 2% from the measured one, and at worst 35% too low."}, "notes": ["The indices and the reflectance, at normal incidence, hold well below the gap and above the vibrations, and the polarisability is by Clausius and Mossotti's relation. A single permittivity is a mean over directions, and the single index and the reflectance follow from the mean electronic permittivity. The principal indices are listed lowest first, and the birefringence is their spread.", "Tensors have x along a and y in the plane of a and b, and a Born tensor is that of the atom at its site's listed position, with a row for each direction of the field. An element's sites are numbered in the structure's order.", "The structure's stability wasn't tested in HSE06.", "The remaining notes are on the crystal's structure and ground state.", "The gap in r²SCAN is typically 20 to 30% too narrow, by our tests."], "structure": {"cell": {"a": 9.82, "b": 17.998, "c": 5.268, "beta": 104.65}, "sites": [["Ca", "4g", 0, 0.2779, 0], ["Mg", "2c", 0, 0, 0.5], ["Mg", "4g", 0, 0.0883, 0], ["Mg", "4h", 0, 0.1762, 0.5], ["Si", "8j", 0.2111, 0.3289, 0.6957], ["Si", "8j", 0.218, 0.4163, 0.2029], ["O", "4i", 0.3405, 0, 0.7926], ["O", "8j", 0.1124, 0.0848, 0.718], ["O", "8j", 0.1185, 0.1698, 0.2244], ["O", "8j", 0.1354, 0.2512, 0.7081], ["O", "8j", 0.1527, 0.3647, 0.3989], ["O", "8j", 0.1551, 0.3807, 0.9117], ["F", "4i", 0.1017, 0, 0.2121]], "relaxed_in": "r²SCAN", "starting_structure": "a measured one from the Crystallography Open Database"}, "values": {"electronic_permittivity": 2.52, "refractive_index": 1.59, "principal_refractive_indices": [1.576, 1.584, 1.6], "birefringence": 0.024, "reflectance_below_the_gap": 0.051, "electronic_polarisability_Å3_per_formula_unit": 36.1, "electronic_permittivity_tensor": [[2.51, 0, -0.04], [0, 2.51, 0], [-0.04, 0, 2.53]], "born_charges_e": [{"site": "Ca", "mean": 2.37, "tensor": [[2.65, 0, -0.14], [0, 2.15, 0], [-0.11, 0, 2.31]]}, {"site": "Mg1", "mean": 2.05, "tensor": [[1.84, 0, 0.21], [0, 2.25, 0], [0.08, 0, 2.07]]}, {"site": "Mg2", "mean": 2.05, "tensor": [[2.02, 0, -0.14], [0, 2.11, 0], [-0.09, 0, 2.03]]}, {"site": "Mg3", "mean": 2.09, "tensor": [[2.17, 0, 0.02], [0, 2.06, 0], [0.04, 0, 2.03]]}, {"site": "Si1", "mean": 3.12, "tensor": [[3.09, 0.37, -0.24], [0, 2.74, -0.05], [-0.22, 0.1, 3.54]]}, {"site": "Si2", "mean": 3.27, "tensor": [[2.86, 0.2, -0.04], [0.01, 3.76, 0.15], [-0.08, -0.05, 3.17]]}, {"site": "O1", "mean": -1.73, "tensor": [[-1.15, 0, -0.05], [0, -3.05, 0], [-0.03, 0, -0.99]]}, {"site": "O2", "mean": -1.7, "tensor": [[-1.98, -0.01, -0.15], [0, -1.62, -0.03], [-0.13, 0, -1.5]]}, {"site": "O3", "mean": -1.74, "tensor": [[-2.15, -0.07, -0.15], [0.04, -1.46, 0.01], [-0.13, -0.02, -1.61]]}, {"site": "O4", "mean": -1.74, "tensor": [[-1.82, -0.4, 0.16], [-0.33, -1.82, -0.08], [0.14, -0.16, -1.59]]}, {"site": "O5", "mean": -1.77, "tensor": [[-1.38, -0.39, 0.23], [-0.3, -1.55, 0.58], [0.2, 0.63, -2.38]]}, {"site": "O6", "mean": -1.77, "tensor": [[-1.44, -0.04, 0.23], [0.04, -1.61, -0.72], [0.25, -0.74, -2.26]]}, {"site": "F", "mean": -1.13, "tensor": [[-0.95, 0, 0.11], [0, -1.29, 0], [0.09, 0, -1.16]]}]}, "measured": ["Measured: refractive index 1.581 (fluor-tremolite, monoclinic, at 589 nm, least principal value).", "Measured: refractive index 1.593 (fluor-tremolite, monoclinic, at 589 nm, middle principal value)."], "ground_state": {"method": "r²SCAN", "program": "dft", "energy_above_hull_meV_per_atom": 0, "magnetic_order": "none"}, "run_times": {"this_property": ["HSE06 single point (39 atoms, 9 k-points): 30 s on 16 vCPUs (AMD EPYC).", "HSE06 DFPT permittivity and Born charges with their ground state (39 atoms, 9 k-points): 13 min on 16 vCPUs (AMD EPYC).", "Together these used 3.7 vCPU-hours."]}}